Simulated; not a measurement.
{"formula": "Li4CrNbO6", "space_group": "C2", "property": "relaxed structure and formation energy", "method": {"name": "r²SCAN+U (U = 1 eV on Cr)", "program": "dft", "known_error": "On oxides and halides with a U in our tests, it missed measured formation enthalpies by 0.03 eV per atom and volumes by 1% on average. Its competing phases and elements may have used any of our builds. Put on one zero, their energies agreed within 0.13 meV per atom in nine of ten, but about one magnetic run in fifty ended in another state."}, "notes": ["A learned potential took the relaxation's first steps, and DFT finished it. No distortion of lower symmetry was looked for, except any that an order of spins or orbitals brings, so the crystal may be unstable against one.", "The hull is built from a list of measured and predicted phases of these elements, in the same method. Most of those were relaxed by a learned potential and then loosely by DFT, which in a few left the potential's cell as it was.", "The energies of the metals with a U, and of O₂, F₂ and Cl₂, each have a shift that is fitted to measured formation enthalpies.", "A label such as Li1 counts that element's sites, in the structure's order.", "The formation energy is relative to bcc Li, Cr's fitted energy, bcc Nb and O₂'s fitted energy.", "Our list of phases has no other structure of this formula, so none was compared.", "Its gap is called direct or indirect in the zone of the magnetic cell, which is twice as large as the crystal's primitive cell and folds its bands.", "In our tests on oxides, the gap in r²SCAN with a U missed measured ones by 0.5 eV on average, and was about as often too wide as too narrow.", "r²SCAN+U can choose the wrong magnetic order, or give one to a crystal that really has none."], "caution": "Some of these results are doubtful; see the notes after them.", "structure": {"cell": {"a": 5.104, "b": 8.836, "c": 5.105, "beta": 109.46}, "sites": [["Li", "2a", 0, 0, 0], ["Li", "2a", 0, 0.3176, 0], ["Li", "2a", 0, 0.674, 0], ["Li", "2b", 0, 0.1611, 0.5], ["Cr", "2b", 0, 0.829, 0.5], ["Nb", "2b", 0, 0.4949, 0.5], ["O", "4c", 0.2253, 0.6615, 0.7342], ["O", "4c", 0.2467, 0.486, 0.2705], ["O", "4c", 0.2476, 0.8383, 0.2689]], "relaxed_in": "r²SCAN+U (U = 1 eV on Cr)", "before_relaxation": {"source": "a calculated one from the Open Quantum Materials Database", "space_group": "C2", "cell": {"a": 5.105, "b": 8.836, "c": 5.101, "beta": 109.51}, "sites": [["Li", "2a", 0, 0, 0], ["Li", "2a", 0, 0.3152, 0], ["Li", "2a", 0, 0.6696, 0], ["Li", "2b", 0, 0.1601, 0.5], ["Cr", "2b", 0, 0.8279, 0.5], ["Nb", "2b", 0, 0.4935, 0.5], ["O", "4c", 0.2309, 0.6607, 0.7376], ["O", "4c", 0.2469, 0.4868, 0.2652], ["O", "4c", 0.2472, 0.8348, 0.2649]]}}, "values": {"formation_energy_eV_per_atom": -2.586, "energy_above_hull_meV_per_atom": 19, "band_gap_eV": 3.0, "gap_is_direct": false, "least_direct_gap_eV": 3.01, "density_g_per_cm3": 4.11, "volume_Å3_per_atom": 9.05, "magnetic_order": "antiferromagnetic", "kind_of_order_is_decided_in_this_method": false, "net_moment_μB_per_formula_unit": 0.0, "dimensions_of_bonding": 3, "is_polar": true, "nearest_neighbours_Å": {"Cr–O": 1.99, "Nb–O": 1.99, "Li–O": 2.05}, "neighbours": {"Li1, Li2, Li3 and Li4": "6 O at 2.05 to 2.26 Å [LiO₆ octahedron, angles 83 to 98°]", "Cr": "6 O (2 at 1.99, 2 at 2.00 and 2 at 2.01 Å) [CrO₆ octahedron, angles 85 to 92°]", "Nb": "6 O (4 at 1.99 and 2 at 2.00 Å) [NbO₆ octahedron, angles 85 to 92°]", "O1, O2 and O3": "1 Nb at 1.99 to 2.00 Å, 1 Cr at 1.99 to 2.01 Å and 4 Li at 2.05 to 2.26 Å"}, "shortest_distances_of_other_pairs_Å": {"Li–Li": 2.81, "Li–Cr": 2.9, "Cr–Nb": 2.94, "Li–Nb": 2.94}, "lowest_mixture_of_other_formulas": [{"formula": "Li3NbO4", "space_group": "I-43m", "share_of_atoms": 0.667, "formation_energy_eV_per_atom": -2.702, "structure_is_from": "the Materials Project"}, {"formula": "LiCrO2", "space_group": "R-3m", "share_of_atoms": 0.333, "formation_energy_eV_per_atom": -2.41, "structure_is_from": "the Materials Project"}], "energy_above_that_mixture_meV_per_atom": 19}, "notes_on_the_results": {"notes": ["Through their 6 O, Li1 to Li3 each share edges with 8 Li, 2 Cr and 2 Nb, and corners with 2 Li (Li–O–Li 173 to 174°), 2 Cr and 2 Nb. Through its 6 O, Li4 shares edges with 6 Li, 3 Cr and 3 Nb, and corners with 6 Li (Li–O–Li 173 to 174°). Through its 6 O, Cr shares edges with 9 Li and 3 Nb, and corners with 6 Li. Through its 6 O, Nb shares edges with 9 Li and 3 Cr, and corners with 6 Li.", "The magnetic order is undecided, since the lowest states are too close to rank with confidence.", "The gap depends on the order: in r²SCAN+U and on the same k-points, another state, with a net moment of 3.0 μB per formula unit, has a gap that is 0.21 eV narrower.", "Occupations of the d shells' natural orbitals, out of 1 for each spin, with U = 1 eV on Cr: Cr, majority 0.99 × 2, 0.98, 0.31 × 2 and minority 0.24 × 2, 0.10 × 3."]}, "run_times": {"relaxation_and_ground_state": ["The learned potential PET-OMat, first guess at the structure, which DFT may not use (12 atoms): 8 s on 4 vCPUs (AMD EPYC).", "r²SCAN+U single point, 7 runs: from 8 s (12 atoms, 63 k-points, light settings) to 19 s (24 atoms, 32 k-points, spin-polarised, light settings) on 4 vCPUs, summing to 88 s.", "r²SCAN+U single point, 6 runs (spin-polarised): from 8 s (24 atoms, 32 k-points, light settings) to 24 s (12 atoms, 450 k-points) on 16 vCPUs (Intel Xeon), summing to 96 s.", "r²SCAN+U relaxation (12 atoms, 100 k-points, spin-polarised, 6 steps): 7 s on 16 vCPUs (AMD EPYC).", "r²SCAN+U single point with band energies, 2 runs (24 atoms, 225 k-points, spin-polarised): 20 s (bands at 42 k-points) and 1.7 min (bands at 80 k-points) on 16 vCPUs.", "Together these used 66 vCPU-minutes."]}}